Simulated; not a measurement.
{"formula": "CaMgO2", "space_group": "Pnma", "property": "elastic stiffness", "method": {"name": "r²SCAN, from the stresses under strains of about 1% with the atoms relaxed, at 0 K", "program": "dft", "known_error": "In our tests of r²SCAN on semiconductors and insulators without moments, the bulk modulus was typically 6% from the measured one (167 crystals), and the shear modulus 4%, mostly too high (57)."}, "notes": ["The constants are the independent ones, in Voigt's notation, with x along a and y in the plane of a and b.", "The first three moduli are a polycrystal's, as Hill's means of Reuss's and Voigt's bounds, and they give the sound speeds and the Debye temperature. The hydrostatic bulk modulus is a single crystal's, in the limit of zero pressure. The minimum conductivity is Cahill's estimate of what vibrations alone would carry in the same solid fully disordered, at high temperature, and isn't the crystal's.", "An elastically stable crystal can still have unstable vibrations.", "The remaining notes are on the crystal's structure and ground state.", "The gap in r²SCAN is typically 20 to 30% too narrow, by our tests."], "structure": {"cell": {"a": 5.503, "b": 3.222, "c": 10.611}, "sites": [["Ca", "4c", 0.095, 0.25, 0.1413], ["Mg", "4c", 0.4057, 0.25, 0.8918], ["O", "4c", 0.1436, 0.25, 0.7526], ["O", "4c", 0.223, 0.25, 0.4856]], "relaxed_in": "r²SCAN", "starting_structure": "a calculated one from the Open Quantum Materials Database"}, "values": {"bulk_modulus_GPa": 127, "shear_modulus_GPa": 77.3, "young_modulus_GPa": 193, "poisson_ratio": 0.25, "elastically_stable": true, "elastic_constants_GPa": {"C11": 294, "C12": 53.6, "C13": 42.3, "C22": 239, "C23": 67.1, "C33": 285, "C44": 52.0, "C55": 66.8, "C66": 66.9}, "density_g_per_cm3": 3.4, "hydrostatic_bulk_modulus_GPa": 127, "bulk_modulus_bounds_GPa": [127, 127], "shear_modulus_bounds_GPa": [73.7, 80.8], "universal_anisotropy_index": 0.49, "bulk_over_shear_modulus": 1.64, "young_moduli_along_x_y_z_GPa": [279, 217, 264], "linear_compressibilities_along_x_y_z_per_TPa": [2.52, 2.93, 2.44], "longitudinal_sound_speed_km_per_s": 8.22, "transverse_sound_speed_km_per_s": 4.76, "mean_sound_speed_km_per_s": 5.29, "debye_temperature_K": 692, "minimum_lattice_thermal_conductivity_W_per_m_K": 1.9}, "ground_state": {"method": "r²SCAN", "program": "dft", "energy_above_hull_meV_per_atom": 102, "magnetic_order": "none"}, "run_times": {"this_property": ["r²SCAN relaxation in a fixed cell for the elastic constants, 7 runs (16 atoms, 96 k-points): from 6 s (1 step) to 14 s (4 steps) on 16 vCPUs (AMD EPYC), summing to 80 s."]}}